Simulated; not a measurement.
{"formula": "Mg3Ag2Ga4Al2", "space_group": "P-3m1", "property": "plasma frequency and Fermi velocity", "method": {"name": "r²SCAN", "program": "The DFT code and BoltzTraP2 26.3.1", "known_error": "In our tests on 28 metals, its plasma frequencies missed the measured ones by 13% in the median and were mostly too high, most of all in the magnets Fe and FeSn, at 1.7 and 2.6 times the measured."}, "notes": ["BoltzTraP2 interpolated the bands from 2234 irreducible k-points. The sums over the Fermi surface are at 300 K, without spin–orbit coupling. The plasma frequency is Drude's, unscreened. All electrons are taken to have one mean free path λ, which isn't calculated. Correlations that make electrons heavier are left out."], "values": {"plasma_frequency_eV": 5.13, "rms_fermi_velocity_1e5_m_per_s": 9.38, "resistivity_times_mean_free_path_1e-16_ohm_m2": 18.6, "lowest_plasma_frequency_eV": 3.58, "highest_plasma_frequency_eV": 5.75, "resistivity_times_mean_free_path_along_best_axis_1e-16_ohm_m2": 15.2, "resistivity_times_mean_free_path_along_worst_axis_1e-16_ohm_m2": 34.1}, "structure": {"cell": {"a": 4.375, "c": 12.443}, "sites": [["Mg", "1a", 0, 0, 0], ["Mg", "2c", 0, 0, 0.2603], ["Ag", "2d", "1/3", "2/3", 0.1438], ["Ga", "2d", "1/3", "2/3", 0.3626], ["Ga", "2d", "1/3", "2/3", 0.8997], ["Al", "2d", "1/3", "2/3", 0.5727]], "relaxed_in": "r²SCAN", "starting_structure": "a calculated one from the Alexandria database"}, "ground_state": {"method": "r²SCAN", "program": "dft", "energy_above_hull_meV_per_atom": 56, "magnetic_order": "none"}, "notes_on_the_results": {"notes": ["The plasma frequency is 5.75 eV in the ab plane and 3.58 along c, with a root mean square of 5.13. On their own k-mesh, these sums have 0.21 states per eV and atom at the Fermi level.", "The resistivity times λ is 15.2 × 10⁻¹⁶ Ω m² in the ab plane and 34.1 along c, with a harmonic mean of 18.6."]}, "run_times": {"this_property": ["r²SCAN single point with band energies (11 atoms, 243 k-points, bands at 54 k-points): 15 s on 4 vCPUs (AMD EPYC).", "r²SCAN single point with band energies, 9 runs (11 atoms, 243 k-points): from 11 s (bands at 119 k-points) to 27 s (bands at 1,117 k-points) on 16 vCPUs (AMD EPYC), summing to 2.5 min.", "BoltzTraP2, band interpolation and Boltzmann transport, 5 runs (11 atoms, 8 bands): from 8 s (303 irreducible k-points) to 37 s (2,234 irreducible k-points) on 4 vCPUs (AMD EPYC), summing to 91 s.", "Together these used 48 vCPU-minutes."]}}